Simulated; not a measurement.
{"formula": "RbAlSi", "space_group": "P4/nmm", "property": "electric field gradients and quadrupole couplings", "method": {"name": "r²SCAN", "program": "dft", "known_error": "In our tests on 74 crystals, 83 quadrupole couplings of various elements lay typically 10% from the measured ones, and within 25% four times in five, though small ones can be far off."}, "notes": ["The gradients are for atoms at rest. Vzz is the tensor's principal value of largest size. A coupling is the size of eQVzz/h, for the isotope's tabulated quadrupole moment Q (Stone, IAEA, INDC(NDS)-0833, 2021)."], "caution": "Some of these results are doubtful; see the notes after them.", "values": {"sites": {"Rb": {"Vzz_1e21_V_per_m2": 2.58, "asymmetry": 0.0, "isotope": "87Rb", "quadrupole_coupling_size_MHz": 8.33, "highest_NQR_line_MHz": 4.16}, "Al": {"Vzz_1e21_V_per_m2": -0.41, "asymmetry": 0.0, "Vzz_axis": "along c", "isotope": "27Al", "quadrupole_coupling_size_MHz": 1.47, "highest_NQR_line_MHz": 0.441}, "Si": {"Vzz_1e21_V_per_m2": -1.15, "asymmetry": 0.0}}}, "structure": {"origin_choice": 2, "cell": {"a": 4.296, "c": 8.813}, "sites": [["Rb", "2c", 0.25, 0.25, 0.3446], ["Al", "2a", 0.75, 0.25, 0], ["Si", "2c", 0.25, 0.25, 0.8354]], "relaxed_in": "r²SCAN", "starting_structure": "a guess, made by putting other elements into another crystal's structure, and relaxing or resizing it with learned potentials"}, "ground_state": {"method": "r²SCAN", "program": "dft", "energy_above_hull_meV_per_atom": 0, "magnetic_order": "none"}, "notes_on_the_results": {"notes": ["By Löwdin's projections, Al's p orbital along the axis of Vzz holds 0.72 electrons, and the two across it 0.62 each on average. These counts move charge from anions to cations, so they compare only between sites with like neighbours, and to about 0.03 electron. In our tests an imbalance of under 0.2 electron followed the gradient poorly.", "At Rb and Si, a coarser mesh of k-points may change the gradient by up to a quarter, or by 0.04 × 10²¹ V/m² where it is small."]}, "run_times": {"this_property": ["r²SCAN single point with electric field gradients (6 atoms, 2,352 k-points): 4 s on 16 vCPUs (Intel Xeon).", "r²SCAN single point with electric field gradients (6 atoms, 1,152 k-points): 11 s on 4 vCPUs (Intel Xeon).", "r²SCAN single point (6 atoms, 512 k-points): 8 s on 4 vCPUs (Intel Xeon).", "Together these used 2.3 vCPU-minutes."]}}